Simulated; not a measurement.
{"formula": "Y6MgCo2", "space_group": "Immm", "property": "relaxed structure and formation energy", "method": {"name": "r²SCAN", "program": "dft", "known_error": "On magnetic metals in our tests, it missed measured formation enthalpies by 0.08 eV per atom and volumes by 2% on average. Its competing phases and elements may have used any of our builds. Put on one zero, their energies agreed within 0.13 meV per atom in nine of ten, but about one magnetic run in fifty ended in another state."}, "notes": ["A learned potential took the relaxation's first steps, and DFT finished it. No distortion of lower symmetry was looked for, except any that an order of spins or orbitals brings, so the crystal may be unstable against one.", "The hull is built from a list of measured and predicted phases of these elements, in the same method. Most of those were relaxed by a learned potential and then loosely by DFT, which in a few left the potential's cell as it was.", "In our tests the cohesive energies of 22 transition metals missed by 0.4 eV per atom on average, and a compound carries its elements' errors in proportion.", "The states at the Fermi level are averaged over about 0.1 eV.", "A label such as Y1 counts that element's sites, in the structure's order.", "The formation energy is relative to hcp Y (ferromagnetic in r²SCAN, unlike the real metal; the moments lower that metal by about 40 meV per Y atom), hcp Mg and ferromagnetic fcc Co (lower in r²SCAN than its usual form).", "Our list of phases has no other structure of this formula, so none was compared.", "r²SCAN puts the magnetic metals Cr, Fe and Co too low in energy beside many of their compounds, so one that has been made can seem unstable, most of all where that element is among its competing phases. In our tests, the formation energies of CoSb, Co₂P, Zr₂Co, HfCo₂, FeGe, FeSi and Cr₃Si lay about 0.1 to 0.2 eV per atom above measured ones, but those of Pt's alloys with Cr or Fe (CrPt₃, FePt, FePt₃ and Fe₃Pt) lay about as far below.", "r²SCAN can give a metal moments that are too large, or that the real one lacks, and can choose the wrong order."], "structure": {"cell": {"a": 9.33, "b": 9.863, "c": 10.178}, "sites": [["Y", "8l", 0, 0.2011, 0.2365], ["Y", "8m", 0.3153, 0, 0.3243], ["Y", "8n", 0.2864, 0.182, 0], ["Mg", "2a", 0, 0, 0], ["Mg", "2c", 0.5, 0.5, 0], ["Co", "4g", 0, 0.3317, 0], ["Co", "4j", 0.5, 0, 0.1081]], "relaxed_in": "r²SCAN", "before_relaxation": {"source": "a calculated one from the Alexandria database", "space_group": "Immm", "cell": {"a": 9.396, "b": 9.735, "c": 10.057}, "sites": [["Y", "8l", 0, 0.2038, 0.2356], ["Y", "8m", 0.3138, 0, 0.3214], ["Y", "8n", 0.2851, 0.1827, 0], ["Mg", "2a", 0, 0, 0], ["Mg", "2c", 0.5, 0.5, 0], ["Co", "4g", 0, 0.3297, 0], ["Co", "4j", 0.5, 0, 0.1126]]}}, "values": {"formation_energy_eV_per_atom": -0.052, "energy_above_hull_meV_per_atom": 29, "cohesive_energy_eV_per_atom": 4.04, "band_gap_eV": 0.0, "states_at_fermi_level_per_eV_per_atom": 1.04, "unenhanced_sommerfeld_coefficient_mJ_per_K2_per_mol_of_atoms": 2.46, "density_g_per_cm3": 4.79, "volume_Å3_per_atom": 26.02, "magnetic_order": "antiferromagnetic", "kind_of_order_is_decided_in_this_method": true, "net_moment_μB_per_formula_unit": 0.0, "dimensions_of_bonding": 3, "is_polar": false, "nearest_neighbours_Å": {"Co–Co": 2.2, "Y–Co": 2.73, "Y–Mg": 3.12}, "neighbours": {"Y1": "2 Co at 2.73 and 3.35 Å, 2 Mg at 3.12 and 3.34 Å and 8 Y at 3.47 to 3.66 Å", "Y2": "3 Co (1 at 2.80 and 2 at 2.99 Å), 1 Mg at 3.44 Å and 10 Y at 3.45 to 3.77 Å", "Y3": "3 Co (2 at 2.90 and 1 at 3.05 Å), 2 Mg at 3.22 and 3.72 Å and 9 Y at 3.53 to 3.77 Å", "Mg1": "8 Y (4 at 3.12 and 4 at 3.22 Å) and 2 Co at 3.27 Å", "Mg2": "12 Y (4 at 3.34, 4 at 3.44 and 4 at 3.72 Å) [icosahedron]", "Co1": "8 Y (2 at 2.73, 4 at 2.99 and 2 at 3.05 Å), 1 Mg at 3.27 Å and 1 Co at 3.32 Å", "Co2": "1 Co at 2.20 Å and 8 Y (2 at 2.80, 4 at 2.90 and 2 at 3.35 Å)"}, "lowest_mixture_of_other_formulas": [{"formula": "Y9Mg4Co", "space_group": "P6_3/mmc", "share_of_atoms": 0.389, "formation_energy_eV_per_atom": -0.093, "structure_is_from": "OQMD"}, {"formula": "YCo", "space_group": "R-3m", "share_of_atoms": 0.389, "formation_energy_eV_per_atom": -0.116, "structure_is_from": "the Materials Project"}, {"formula": "Y", "share_of_atoms": 0.222}], "energy_above_that_mixture_meV_per_atom": 29}, "notes_on_the_results": {"notes": ["The relaxed crystal is itself among the listed phases, one from Alexandria."]}, "run_times": {"relaxation_and_ground_state": ["The learned potential PET-OMat, first guess at the structure, which DFT may not use (18 atoms): 9 s on 4 vCPUs (Intel Xeon).", "r²SCAN single point, 2 runs (18 atoms): 22 s (72 k-points, light settings) and 50 s (3×3×3 k-mesh, spin-polarised) on 4 vCPUs (AMD EPYC).", "r²SCAN single point, 25 runs (spin-polarised): from 15 s (18 atoms, 72 k-points, light settings) to 87 s (72 atoms, 24 k-points, light settings) on 16 vCPUs (AMD EPYC), summing to 16 min.", "r²SCAN relaxation, 2 runs (spin-polarised): 93 s (18 atoms, 96 k-points, 8 steps) and 2.1 min (36 atoms, 54 k-points, 5 steps) on 16 vCPUs (AMD EPYC).", "r²SCAN single point with band energies (36 atoms, 96 k-points, bands at 84 k-points, spin-polarised): 2.5 min on 16 vCPUs (AMD EPYC).", "Together these used 5.9 vCPU-hours."]}}